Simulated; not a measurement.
{"formula": "Ba4GaO", "space_group": "P2_1/m", "property": "surface energy and work function", "of": {"face": "(0 1 0)", "termination": "Ba, with Ba2GaO at 2.03 Å beneath it as cut"}, "method": {"name": "r²SCAN on a slab", "program": "dft", "known_error": "In our r²SCAN tests on four faces of Fe and Ni, work functions were 0.25 to 1.0 eV too low, and Fe's mean surface energy matched measurement; other magnets' are untested."}, "notes": ["The slab was started in the crystal's magnetic order, and no other was tried at the face.", "The surface stress is rough: in our test on one face of a metal, it went from 0.8 to 1.9 N/m with the mesh and the thickness.", "The cut breaks 4.4 Ba–Ga (3.57 Å) bonds per nm², for the two new faces together.", "The slab is bare and stoichiometric. A learned potential (PET-OMat) chose its cut and starting positions, from which r²SCAN relaxed it. A reconstruction may have been missed, and no other thickness was tried."], "caution": "Some of these results are doubtful; see the notes after them.", "values": {"surface_energy_J_per_m2": 0.33, "work_function_eV": 2.05, "tensile_surface_stress_averaged_over_directions_N_per_m": 0.5, "outer_atoms_move_out_from_slab_middle_A": {"Ba": -0.23}}, "structure": {"cell": {"a": 5.991, "b": 10.869, "c": 7.657, "beta": 92.02}, "sites": [["Ba", "2e", 0.2395, 0.25, 0.2968], ["Ba", "2e", 0.7585, 0.25, 0.6186], ["Ba", "4f", 0.2571, 0.0632, 0.8165], ["Ga", "2e", 0.7344, 0.25, 0.0427], ["O", "2e", 0.1826, 0.25, 0.6195]], "relaxed_in": "r²SCAN", "starting_structure": "a calculated one from the Alexandria database", "slab": {"atoms": 24, "thickness_A": 10.9, "surface_cell": {"a": 9.55, "b": 9.89, "gamma": 103.9}}}, "ground_state": {"method": "r²SCAN", "program": "dft", "energy_above_hull_meV_per_atom": 37, "magnetic_order": "antiferromagnetic"}, "notes_on_the_results": {"notes": ["The atoms of so soft a crystal can stay where the learned potential left them, with forces under the limit, so the outer atoms' moves are unsure.", "The remaining notes are on the crystal's structure and ground state.", "The crystal's relaxation moved far from the starting structure.", "DFT often gives a metal weak moments that the real one lacks, so this one's may not be real."]}, "run_times": {"this_property": ["The learned potential PET-OMat, first guess at the structure, which DFT may not use (24 atoms): 12 s on 4 vCPUs (AMD EPYC).", "The learned potential PET-OMat, screening and relaxations of candidate slabs, 4 runs: from 52 s (at most 96 atoms, 1 face) to 8.2 min (at most 96 atoms, 12 faces) on 16 vCPUs (AMD EPYC), summing to 15 min.", "r²SCAN relaxation in a fixed cell, 5 runs (16 k-points, spin-polarised, cell with vacuum): from 1.8 min (24 atoms, 6 steps) to 20 min (48 atoms, 6 steps) on 16 vCPUs, summing to 42 min.", "r²SCAN single point, 7 runs (spin-polarised): from 1.8 min (24 atoms, 36 k-points, cell with vacuum) to 22 min (48 atoms, 30 k-points, cell with vacuum) on 16 vCPUs, summing to 53 min.", "Together these used 29 vCPU-hours.", "These runs were for 4 cuts of its faces together."]}}